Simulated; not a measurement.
{"formula": "KTlPb2Cl6", "space_group": "R3", "property": "band gap under pressure", "method": {"name": "r²SCAN+rVV10, from cells of slightly less and more volume with the shape and atoms relaxed, at 0 K", "program": "dft", "known_error": "In our tests of r²SCAN on nine mostly stiff crystals without moments, the gap's dE/d ln V was on average 1.0 eV from the measured one and its dE/dP 7 meV per GPa, though a soft crystal's error per GPa can be many times that."}, "notes": ["The slopes leave out spin–orbit coupling, which can change them.", "The remaining notes are on the crystal's structure and ground state.", "Without spin–orbit coupling, the gap in r²SCAN+rVV10 of a halide of Tl or Pb is typically about 10% too narrow.", "With spin–orbit coupling a gap in r²SCAN+rVV10 is usually too narrow, so it needn't be nearer the real one than the gap without."], "caution": "Some of these results are doubtful; see the notes after them.", "structure": {"cell": {"a": 7.827, "c": 18.131}, "sites": [["K", "3a", 0, 0, 0], ["Tl", "3a", 0, 0, 0.4941], ["Pb", "3a", 0, 0, 0.2278], ["Pb", "3a", 0, 0, 0.7244], ["Cl", "9b", 0.0693, 0.3733, 0.2921], ["Cl", "9b", 0.0818, 0.7157, 0.7963]], "relaxed_in": "r²SCAN+rVV10", "starting_structure": "a calculated one from the Alexandria database"}, "values": {"gap_slope_with_pressure_meV_per_GPa": null, "gap_slope_with_log_volume_eV": null, "least_direct_gap_slope_with_log_volume_eV": null, "hydrostatic_bulk_modulus_GPa": 11.9}, "ground_state": {"method": "r²SCAN+rVV10", "program": "dft", "energy_above_hull_meV_per_atom": 56, "band_gap_eV": 3.64, "band_gap_with_spin_orbit_eV": 2.57, "magnetic_order": "none"}, "notes_on_the_results": {"notes": ["With 2% less and more volume (steps of 0.02 in ln V), and the shape and atoms relaxed, the pressure changes by +0.21 and −0.26 GPa, which is a bulk modulus of 11.9 GPa. Each 1% of volume changes a by −0.15% and c by 1.30%.", "The r²SCAN+rVV10 gap changes by −3 meV when squeezed and by −40 meV when stretched. Those make no single slope. The squeezed side alone gives a dE/d ln V of 0.15 eV and the stretched side −2.02, and neither counts as a result.", "The least direct gap changes by +138 meV when squeezed and by −121 meV when stretched. Those make no single slope. The squeezed side alone gives a dE/d ln V of −6.90 eV and the stretched side −6.07, and neither counts as a result."]}, "run_times": {"this_property": ["r²SCAN+rVV10 relaxation in a fixed cell, 5 runs (10 atoms, 5×5×5 k-mesh): from 6 s (1 step) to 15 s (5 steps) on 16 vCPUs (Intel Xeon), summing to 56 s.", "r²SCAN+rVV10 single point with band energies, 3 runs (10 atoms, 3×3×3 k-mesh, bands at 17 k-points): 10 to 19 s each on 4 vCPUs (Intel Xeon), summing to 40 s.", "Together these used 18 vCPU-minutes."]}}